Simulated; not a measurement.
{"formula": "SrCaSe2", "space_group": "P4/nmm", "property": "point defect", "of": {"defect": "Sr on Ca's site"}, "method": {"name": "r²SCAN+rVV10 supercell at one k-point, searched from several starting structures in PBEsol, corrected for its size, and set against HSE06's band edges", "program": "VASP 6.6.1, with our DFT code for the band edges and the permittivity, and pydefect 0.10.1 for the correction"}, "notes": ["Charges from +2 to −2 were calculated, in a supercell of 48 atoms whose images lie 9.6 Å apart. There, at one mean-value k-point, away from Γ, VASP relaxed 16 defect structures with PBEsol, and then, with r²SCAN+rVV10, the best at each charge that the defect held. A relaxation stops, often at its first step in the second functional, once it is predicted to gain under 4 meV more in the first or 8 meV in the second, and that gain is counted. One that runs out of steps may have up to 50 meV left. The size correction (after Kumagai and Oba) uses a static permittivity of 10.7 to 11.3 by axis.", "An electron that might trap itself beside it wasn't sought. Only the nearest neighbours are listed, so longer bonds may be left out. HSE06 often makes so wide a gap too narrow, by a few tenths of an eV or, in the widest, by over 2 eV, so levels may lie further from one edge or both than is given, and one just inside the true gap may be missed. The edges' error also passes into the formation energies of charged states, and of those with a shallow or localised carrier.", "The remaining notes are on the crystal's structure and ground state.", "The gap in r²SCAN+rVV10 is typically 20 to 30% too narrow, by our tests."], "caution": "Some of these results are doubtful; see the notes after them.", "values": {"host_band_gap_eV": 2.99, "stable_charges": [0], "transition_levels": [], "formation_energy_with_fermi_level_at_valence_band_top_eV": {"0": -0.03}, "formation_energy_with_fermi_level_in_mid_gap_eV": -0.03, "growth_for_these_energies": {"favours_the_defect": "most", "chemical_potentials_from_elements_at_0_K_eV": {"Sr": -0.1, "Ca": 0.0}, "in_equilibrium_with": ["the phases into which the crystal would decompose, in its place", "solid CaSe from the Materials Project", "solid SrSe from the Materials Project"]}}, "structure": {"origin_choice": 2, "cell": {"a": 4.31, "c": 12.135}, "sites": [["Sr", "2c", 0.25, 0.25, 0.1284], ["Ca", "2c", 0.25, 0.25, 0.6216], ["Se", "2c", 0.25, 0.25, 0.3809], ["Se", "2c", 0.25, 0.25, 0.8688]], "relaxed_in": "r²SCAN+rVV10", "starting_structure": "a calculated one from the Open Quantum Materials Database"}, "ground_state": {"method": "r²SCAN+rVV10", "program": "our DFT code", "energy_above_hull_meV_per_atom": 20, "magnetic_order": "none"}, "notes_on_the_results": {"notes": ["Aligned by the mean electrostatic potential, HSE06's valence-band top lies 0.30 eV below r²SCAN+rVV10's, and its conduction-band bottom 0.19 eV above r²SCAN+rVV10's, whose gap is 2.50 eV with the supercell's settings. Unless it is said below, a deep level stays put while those edges move, so its depth changes by that edge's shift.", "The defect is neutral at every Fermi level, with no level in the gap.", "At a charge of 0, it has 6 Se at 3.01 to 3.11 Å, where Ca had 6 Se at 2.92 to 3.05 Å.", "These energies put the crystal 20 meV per atom above its competing phases of other formulas, which is within the functional's error, so it is taken as level with them, which narrows the chemical potentials' range or fixes them.", "With the Fermi level at the valence-band top, the formation energy is 1.28 eV at a charge of +2. By these runs that charge is never stable, and in a larger cell the defect may not keep it.", "When neutral it costs about nothing, so it mixes freely with the host.", "The remaining notes are on the crystal's structure and ground state.", "Another structure of this formula, one from Alexandria in space group R-3m, lies 10 meV per atom below the crystal."], "on_the_method": {"known_error": "This sort of defect wasn't checked systematically, but donors' levels deeper than 0.1 eV were 0.4 eV from measured ones on average, and anion vacancies' 0.6 eV; formation energies were 0.5 eV off for Schottky and Frenkel pairs, nearly all in halides, and a like calculation of neutral oxygen vacancies was 0.8 eV off."}}, "run_times": {"this_property": ["Our DFT code, r²SCAN single point, 2 runs (8 atoms): 6 s (50 k-points) and 8 s (243 k-points) on 4 vCPUs (AMD EPYC).", "Our DFT code, r²SCAN single point with band energies, 4 runs (8 atoms): from 6 s (50 k-points, bands at 5 k-points) to 13 s (50 k-points, bands at 40 k-points) on 4 vCPUs (AMD EPYC), summing to 35 s.", "Our DFT code, HSE06 single point with band energies (8 atoms, 50 k-points, bands at 2 k-points): 43 s on 16 vCPUs (AMD EPYC).", "Our DFT code, r²SCAN DFPT Γ-point phonons, permittivity and Born charges with their ground state (8 atoms, 100 k-points, further k-points of its own for the field's response): 31 s on 16 vCPUs (AMD EPYC).", "pydefect, finite-size charge corrections, 19 runs: 2 to 4 s each on 4 vCPUs, summing to 44 s.", "Its runs, timed or not, include those on the perfect crystal, and any on an element, but not those behind its hull of competing phases."]}}